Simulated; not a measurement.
{"formula": "La6SiTe5", "space_group": "C2/m", "property": "band gap", "method": {"name": "HSE06, without phonons or spin–orbit coupling", "program": "dft", "known_error": "In our tests HSE06 closed several narrow gaps, of up to 0.3 eV, and an optical one of 0.75 eV. A zero can also be false where the real crystal has a lower symmetry."}, "notes": ["The calculation keeps the crystal's symmetry, so it could miss a gap that needs orbitals or charges to order, or atoms to pair."], "structure": {"cell": {"a": 7.881, "b": 13.631, "c": 7.888, "beta": 109.33}, "sites": [["La", "4i", 0.2323, 0, 0.7608], ["La", "8j", 0.234, 0.1562, 0.2345], ["Si", "2a", 0, 0, 0], ["Te", "2d", 0, 0.5, 0.5], ["Te", "4g", 0, 0.3345, 0], ["Te", "4h", 0, 0.1736, 0.5]], "relaxed_in": "r²SCAN+rVV10", "starting_structure": "a calculated one from the Alexandria database"}, "values": {"band_gap_eV": 0.0, "band_gap_with_spin_orbit_eV": null}, "ground_state": {"method": "r²SCAN+rVV10", "program": "dft", "energy_above_hull_meV_per_atom": 0, "band_gap_eV": 0.0, "band_gap_with_spin_orbit_eV": 0.0, "magnetic_order": "none"}, "notes_on_the_results": {"notes": ["HSE06 with spin–orbit coupling wasn't run, since so plain a metal would have no gap with it either."]}, "run_times": {"this_property": ["HSE06 single point with band energies (12 atoms, 36 k-points, bands at 8 k-points): 42 s on 16 vCPUs (AMD EPYC)."]}}